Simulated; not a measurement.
{"formula": "V6AlP", "space_group": "Pm-3", "property": "magnetocrystalline anisotropy and orbital moments", "method": {"name": "r²SCAN with spin–orbit coupling, by second variation with a local stand-in for r²SCAN's exchange–correlation kernel in the spins' response", "program": "dft", "known_error": "We haven't tested its orbital moments against measurements."}, "notes": ["Orbital moments are means over a site's atoms, within atomic spheres, in second variation, and positive where parallel to the atom's spin.", "The finest k-mesh has 432 points, with 68 empty bands and a smearing of 0.1 eV."], "caution": "The crystal's structure or ground state is in some doubt; see the notes after the results.", "structure": {"cell": {"a": 4.692}, "sites": [["V", "6f", 0.2587, 0, 0.5], ["Al", "1a", 0, 0, 0], ["P", "1b", 0.5, 0.5, 0.5]], "relaxed_in": "r²SCAN", "starting_structure": "a calculated one, made by putting other elements into a structure from the Materials Project or the Crystallography Open Database and relaxing it with the learned potential PET-OMat"}, "values": {"anisotropy_constant_MJ_per_m3": null, "spin_magnetisation_T": 0.14, "orbital_moments_μB": {"spins along a": {"V": -0.002}}}, "ground_state": {"method": "r²SCAN", "program": "dft", "energy_above_hull_meV_per_atom": 74, "magnetic_order": "ferromagnetic", "kind_of_order_is_decided_in_this_method": false}, "notes_on_the_results": {"notes": ["Spin–orbit coupling is added to the collinear state by second variation. In r²SCAN the spin moments within atomic spheres are V 0.14 μB.", "The crystal and its order are cubic, so to second order in the coupling no direction is favoured. The fourth-order constant that is left isn't calculated. In a metal it is usually some hundredths of a MJ/m³, but can be much more where an atom has a large orbital moment.", "The remaining notes are on the crystal's structure and ground state.", "The magnetic order is undecided, since the lowest states are too close to rank with confidence. DFT often gives a metal weak moments that the real one lacks, so this one's may not be real."]}, "run_times": {"this_property": ["r²SCAN single point with force-theorem magnetic anisotropy (8 atoms, 432 k-points, spin-polarised): 36 s on 4 vCPUs (AMD EPYC)."]}}